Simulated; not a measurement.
{"formula": "TiCoNiIr", "space_group": "Pmmm", "property": "surface energy and work function", "of": {"face": "(1 1 1)", "termination": "TiCoNiIr, with TiCoNiIr at 2.13 Å beneath it as cut"}, "method": {"name": "r²SCAN on a slab", "program": "dft", "known_error": "In our r²SCAN tests on four faces of Fe and Ni, work functions were 0.25 to 1.0 eV too low, and Fe's mean surface energy matched measurement; other magnets' are untested."}, "notes": ["The slab was started in the crystal's magnetic order, and no other was tried at the face.", "The surface stress is rough: in our test on one face of a metal, it went from 0.8 to 1.9 N/m with the mesh and the thickness.", "The moments are sizes, for each element's outermost atoms, however deep those lie. Each is within a sphere whose radius is about 0.4 of its atom's shortest bond, so a change in that bond at the face changes the value by that alone.", "The cut breaks 8.5 Co–Ir (2.60 Å), 8.5 Co–Ni (2.61 Å), 8.5 Ni–Ir (2.63 Å), 8.5 Ti–Co (2.63 Å), 8.5 Ti–Ir (2.61 Å) and 8.5 Ti–Ni (2.60 Å) bonds per nm², for the two new faces together.", "The slab is bare and stoichiometric. A learned potential (PET-OMat) chose its cut and starting positions, from which r²SCAN relaxed it. A reconstruction may have been missed, and no other thickness was tried.", "The values leave out spin–orbit coupling.", "The remaining notes are on the crystal's structure and ground state.", "r²SCAN puts the magnetic metals Cr, Fe and Co too low in energy beside many of their compounds, so one that has been made can seem unstable, most of all where that element is among its competing phases.", "r²SCAN can give a metal moments that are too large, or that the real one lacks, and can choose the wrong order."], "structure": {"cell": {"a": 3.734, "b": 3.658, "c": 3.693}, "sites": [["Ti", "1a", 0, 0, 0], ["Co", "1d", 0.5, 0, 0.5], ["Ni", "1g", 0, 0.5, 0.5], ["Ir", "1f", 0.5, 0.5, 0]], "relaxed_in": "r²SCAN", "starting_structure": "a calculated one from the Alexandria database", "slab": {"atoms": 20, "thickness_A": 10.7, "surface_cell": {"a": 5.25, "b": 5.23, "gamma": 120.5}}}, "values": {"surface_energy_J_per_m2": 2.48, "work_function_eV": 4.83, "tensile_surface_stress_averaged_over_directions_N_per_m": 2.0, "outer_atoms_move_out_from_slab_middle_A": {"Ir": -0.07, "Co": -0.03, "Ti": -0.06, "Ni": -0.05}, "moment_within_spheres_of_topmost_atoms_μB": {"Co": 1.83, "Ti": 0.34}, "their_moment_within_spheres_in_the_crystal_μB": {"Co": 1.61, "Ti": 0.31}}, "ground_state": {"method": "r²SCAN", "program": "dft", "energy_above_hull_meV_per_atom": 27, "magnetic_order": "ferromagnetic"}, "run_times": {"this_property": ["The learned potential PET-OMat, first guess at the structure, which DFT may not use (4 atoms): 8 s on 4 vCPUs (AMD EPYC).", "The learned potential PET-OMat, screening and relaxations of candidate slabs, 3 runs (at most 96 atoms): from 16 s (1 face) to 64 s (12 faces) on 16 vCPUs, summing to 1.7 min.", "r²SCAN relaxation in a fixed cell, 3 runs (spin-polarised, cell with vacuum, 5 steps): from 40 s (20 atoms, 49 k-points) to 52 s (12 atoms, 100 k-points) on 16 vCPUs, summing to 2.2 min.", "r²SCAN single point, 6 runs (spin-polarised): from 17 s (4 atoms, 4,050 k-points) to 1.7 min (12 atoms, 225 k-points, cell with vacuum) on 16 vCPUs, summing to 5.6 min.", "Together these used 2.6 vCPU-hours.", "These runs were for 3 cuts of its faces together."]}}